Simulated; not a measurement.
{"formula": "Na3ScF6", "space_group": "P2_1/c", "property": "point defect", "of": {"defect": "interstitial F"}, "method": {"name": "HSE06 supercell at one k-point, with the atoms held where r²SCAN left them after a search in PBEsol, and corrected for its size", "program": "VASP 6.6.1, with our DFT code for the band gap and the permittivities, and pydefect 0.10.1 for the correction"}, "notes": ["Charges from +1 to −1 were calculated, in a supercell of 80 atoms whose images lie 11.1 Å apart. There, at one mean-value k-point, away from Γ, VASP relaxed nine defect structures with PBEsol, and then, with r²SCAN, the best at each charge that the defect held. A relaxation stops, often at its first step in the second functional, once it is predicted to gain under 4 meV more in the first or 8 meV in the second, and that gain is counted. One that runs out of steps may have up to 50 meV left. The size correction (after Kumagai and Oba) uses a static permittivity of 7 to 67 by axis.", "Each charge's spin was chosen at a k-point that splits degenerate levels, and in PBEsol unless another came close there, so a higher one may be the true one. Only its likeliest places were calculated, so a lower one may have been missed. Only the nearest neighbours are listed, so longer bonds may be left out.", "The remaining notes are on the crystal's structure and ground state.", "The gap of a halide in r²SCAN is typically 25 to 35% too narrow, by our tests."], "caution": "Some of these results are doubtful; see the notes after them.", "structure": {"cell": {"a": 5.536, "b": 5.792, "c": 9.666, "beta": 123.73}, "sites": [["Na", "2a", 0, 0, 0], ["Na", "4e", 0.221, 0.0596, 0.7399], ["Sc", "2d", 0.5, 0, 0.5], ["F", "4e", 0.1474, 0.1792, 0.4455], ["F", "4e", 0.2483, 0.7137, 0.4198], ["F", "4e", 0.3966, 0.0682, 0.2681]], "relaxed_in": "r²SCAN", "starting_structure": "a measured one from the Crystallography Open Database"}, "values": {"host_band_gap_eV": 9.33, "stable_charges": [1, 0, -1], "transition_levels": [{"charges": "+1/0", "above_valence_band_eV": 1.0, "below_conduction_band_eV": 8.33}, {"charges": "0/-1", "above_valence_band_eV": 2.46, "below_conduction_band_eV": 6.87}]}, "ground_state": {"method": "r²SCAN", "program": "our DFT code", "energy_above_hull_meV_per_atom": 0, "magnetic_order": "none"}, "notes_on_the_results": {"notes": ["VASP then ran HSE06 on three of the defect's structures and on the perfect cell, with the atoms held. Those are the states that were stable in r²SCAN or might become so, and the hybrid hasn't tested any other charge. The valence-band top is the perfect cell's highest level, moved by r²SCAN's step from its k-point to the true top, and the gap of 9.3 eV is HSE06's by our DFT code.", "As the Fermi level rises through the gap, the defect's charge goes from +1 to 0, then −1. (+1/0) lies 1.00 eV above the valence-band top and 8.33 eV below the conduction-band bottom. (0/−1) lies 2.46 eV above the valence-band top and 6.87 eV below the conduction-band bottom.", "Counting from the valence-band top, the study from r²SCAN's energies, in the same gap, has (+1/0) at 1.17 eV; (0/−1) at 2.57 eV.", "At a charge of −1, it has 1 Sc at 2.07 Å, 3 Na at 2.17 to 2.30 Å and 3 F at 2.36 to 2.51 Å, and one F atom has moved 0.8 Å away from it. At a charge of 0, with one unpaired electron and 94% of the atoms' spin on two F, it has 1 F at 1.95 Å, 1 Sc at 2.16 Å and 2 Na at 2.18 to 2.27 Å, and one F atom has moved 1.0 Å away from it. At a charge of +1, it has 2 F at 1.70 to 1.73 Å.", "At a charge of +1, HSE06 leaves a force of 0.7 eV/Å, net of any in the perfect cell, on an atom, so that state might gain up to some tenths of an eV by relaxing.", "In the study in r²SCAN, the last hole at a charge of +1 is bound hardly more deeply, if at all, than one that traps itself in the perfect crystal, which gains 2.26 eV with its self-interaction avoided. So it may belong or pass to the host, and that charge may not be stable. HSE06 often makes so wide a gap too narrow, by a few tenths of an eV or, in the widest, by over 2 eV, so levels may lie further from one edge or both than is given, and one just inside the true gap may be missed."], "on_the_method": {"known_error": "This sort of defect wasn't checked systematically, but donors' levels deeper than 0.1 eV were 0.3 eV from measured ones on average, and anion vacancies' 0.5 eV."}}, "run_times": {"this_property": ["Our DFT code, r²SCAN single point (20 atoms, 36 k-points): 8 s on 4 vCPUs (AMD EPYC).", "Our DFT code, HSE06 single point with band energies (20 atoms, 24 k-points, bands at 8 k-points): 95 s on 16 vCPUs (AMD EPYC).", "Our DFT code, r²SCAN single point with band energies (20 atoms, 72 k-points, bands at 4 k-points): 17 s on 4 vCPUs (AMD EPYC).", "Our DFT code, r²SCAN DFPT Γ-point phonons, permittivity and Born charges with their ground state (20 atoms, 36 k-points, further k-points of its own for the field's response): 33 s on 16 vCPUs (AMD EPYC).", "pydefect, finite-size charge corrections, 11 runs: 2 to 3 s each on 4 vCPUs, summing to 24 s.", "Its runs, timed or not, include those on the perfect crystal, and the semilocal search for the defect's structures."]}}